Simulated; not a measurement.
{"formula": "Ba2AgCo3F12", "space_group": "C2/m", "property": "Bader charges", "method": {"name": "r²SCAN+U (U = 2.3 eV on Co), with Bader's analysis of the density", "program": "our DFT code", "known_error": "In our tests on over 100 crystals, our DFT code's and VASP's mean charges of an element differed by 0.01 e in the median, and by about 0.3 e at most, in perchlorates, where our DFT code's match a calculation with all the electrons."}, "notes": ["Sites are numbered by element in the order of the structure's list, and are given only where an element's atoms differ by 0.05 e or more.", "A Bader charge is not an oxidation state: in a salt it's usually smaller, and in an alloy it also counts how the atoms share the space.", "Our own script averages the atoms' charges, and gives any maximum of the density on a bond between two like atoms of a non-metal or metalloid to those atoms.", "The remaining notes are on the crystal's structure and ground state.", "In our tests on five chlorides and bromides, the gap in r²SCAN with a U was up to 1.5 eV too narrow. We have tested no fluoride, whose gap may be several eV too narrow.", "r²SCAN+U can choose the wrong magnetic order, or give one to a crystal that really has none.", "With a U, an order of the d orbitals can distort a crystal far more than it really does."], "caution": "The crystal's structure or ground state is in some doubt; see the notes after the results.", "structure": {"cell": {"a": 12.172, "b": 7.33, "c": 6.726, "beta": 122.23}, "sites": [["Ag", "2a", 0, 0, 0], ["Ba", "4i", 0.3675, 0, 0.1563], ["Co", "2c", 0, 0, 0.5], ["Co", "4f", 0.25, 0.25, 0.5], ["F", "4i", 0.1578, 0, 0.7674], ["F", "4i", 0.3325, 0, 0.5492], ["F", "8j", 0.0534, 0.1959, 0.3715], ["F", "8j", 0.1883, 0.2183, 0.1546]], "relaxed_in": "r²SCAN+U (U = 2.3 eV on Co)", "starting_structure": "a calculated one from the Alexandria database"}, "values": {"mean_charges_e": {"Ag": 0.8, "Ba": 1.75, "Co": 1.69, "F": -0.78}, "charges_of_unlike_sites_e": {"Co1": 1.98, "Co2": 1.54, "F1": -0.72, "F2": -0.81, "F3": -0.78, "F4": -0.8}, "mean_basin_volumes_Å3": {"Ag": 18.1, "Ba": 25.2, "Co": 8.6, "F": 13.2}}, "ground_state": {"method": "r²SCAN+U", "program": "our DFT code", "energy_above_hull_meV_per_atom": 51, "magnetic_order": "ferrimagnetic", "kind_of_order_is_decided_in_this_method": false}, "notes_on_the_results": {"notes": ["The remaining notes are on the crystal's structure and ground state.", "The crystal's relaxation moved far from the starting structure.", "The crystal's relaxation began in space group R-3m with 18 atoms in the primitive cell, and didn't keep that symmetry.", "The magnetic order is undecided, since the lowest states are too close to rank with confidence."]}, "run_times": {"this_property": ["Our DFT code, r²SCAN+U single point with Bader charges (18 atoms, 162 k-points, spin-polarised): 46 s on 16 vCPUs (AMD EPYC)."]}}